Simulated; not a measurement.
{"formula": "RaBiAtO6", "space_group": "P312", "property": "relaxed structure and formation energy", "method": {"name": "r²SCAN", "program": "dft", "known_error": "On oxides and halides in our tests, it missed measured formation enthalpies by 0.07 eV per atom and volumes by 1% on average."}, "notes": ["A learned potential took the relaxation's first steps, and DFT finished it. No distortion of lower symmetry was looked for, except any that an order of spins or orbitals brings, so the crystal may be unstable against one.", "The values with spin–orbit coupling rest on a further run, with no atom moved. All the others leave it out. In our tests on four compounds of Pb, formation energies lay 0.12 eV per atom below measured enthalpies on average without the coupling, and 0.03 below with it.", "The hull is built from a list of measured and predicted phases of these elements, in the same method. Most of those were relaxed by a learned potential and then loosely by DFT, which in a few left the potential's cell as it was.", "Our list of phases has no other structure of this formula, so none was compared.", "Nearly all the compounds of At and Ra from which the hull is built are copies of like elements' compounds, so a missing competing phase is likelier than usual.", "Spin–orbit coupling, left out unless a result names it, is strong in At. In our r²SCAN tests it raised four astatides' formation energies by 0.2 eV per At atom, lowered KAtF₄'s by as much, and narrowed the astatides' gaps by up to 0.9 eV."], "values": {"formation_energy_eV_per_atom": -1.243, "energy_above_hull_meV_per_atom": 35, "band_gap_eV": 2.06, "gap_is_direct": false, "least_direct_gap_eV": 2.37, "density_g_per_cm3": 7.32, "volume_Å3_per_atom": 18.69, "magnetic_order": "none", "formation_energy_with_spin_orbit_eV_per_atom": -1.119, "band_gap_with_spin_orbit_eV": 2.04, "least_direct_gap_with_spin_orbit_eV": 2.19, "dimensions_of_bonding": 3, "is_polar": false, "nearest_neighbours_Å": {"Bi–O": 2.12, "At–O": 2.17, "Ra–O": 2.83}, "neighbours": {"Ra": "6 O at 2.83 Å [RaO₆ octahedron, angles 86 to 95°]", "Bi": "6 O at 2.12 Å [BiO₆ octahedron, angles 79 to 98°]", "At": "6 O at 2.17 Å", "O": "1 Bi at 2.12 Å, 1 At at 2.17 Å (Bi–O–At 102°) and 1 Ra at 2.83 Å"}, "lowest_mixture_of_other_formulas": [{"formula": "RaAt2O6", "space_group": "C2/c", "share_of_atoms": 0.5, "formation_energy_eV_per_atom": -1.084, "structure_is_by_analogy": true}, {"formula": "RaBi2O6", "space_group": "P-31m", "share_of_atoms": 0.5, "formation_energy_eV_per_atom": -1.472, "structure_is_by_analogy": true}], "energy_above_that_mixture_meV_per_atom": 35}, "structure": {"cell": {"a": 5.758, "c": 5.858}, "sites": [["Ra", "1a", 0, 0, 0], ["Bi", "1d", "1/3", "2/3", 0.5], ["At", "1f", "2/3", "1/3", 0.5], ["O", "6l", 0.0069, 0.389, 0.7017]], "relaxed_in": "r²SCAN", "before_relaxation": {"source": "a guess, made by putting other elements into another crystal's structure, with its cell estimated from like compounds, by learned potentials and a fit to DFT's volumes", "space_group": "P312", "cell": {"a": 5.821, "c": 5.596}, "sites": [["Ra", "1a", 0, 0, 0], ["Bi", "1d", "1/3", "2/3", 0.5], ["At", "1f", "2/3", "1/3", 0.5], ["O", "6l", 0.0091, 0.389, 0.7112]]}}, "notes_on_the_results": {"notes": ["Through its 6 O, Ra shares corners with 6 Bi and 6 At. Through its 6 O, Bi shares edges with 3 At, and corners with 6 Ra. Through its 6 O, At shares edges with 3 Bi, and corners with 6 Ra.", "The formation energy is relative to bcc Ra, rhombohedral Bi, solid At₂ (a calculated form, as the solid has never been made) and O₂ molecules.", "The relaxed crystal is itself among the listed phases, one built by analogy with a form of BaBiIO₆.", "Astatine and radium have no stable isotopes, so this crystal is radioactive.", "No moments survive from a start with parallel spins.", "The band gap is indirect, from a point near k = (0.66, −0.33, 0.46) to Γ. The least direct gap lies at a point near k = (0.32, 0.32, 0.31). Here k is in the reciprocal axes of the conventional cell.", "Without spin–orbit coupling, a wide gap in r²SCAN of an oxide of Bi is typically within about 10% of the measured edge of absorption."]}, "run_times": {"relaxation_and_ground_state": ["The learned potential PET-MAD, first guess at the structure, which DFT may not use (9 atoms): 11 s on 4 vCPUs (AMD EPYC).", "r²SCAN single point, 3 runs (9 atoms): from 5 s (4×4×4 k-mesh) to 14 s (4×4×4 k-mesh, spin-polarised) on 4 vCPUs (AMD EPYC), summing to 30 s.", "r²SCAN relaxation (9 atoms, 4×4×4 k-mesh, 10 steps): 42 s on 4 vCPUs (AMD EPYC).", "r²SCAN single point with band energies, 3 runs (9 atoms, 4×4×4 k-mesh): from 7 s (bands at 27 k-points) to 14 s (bands at 63 k-points) on 4 vCPUs (AMD EPYC), summing to 28 s.", "r²SCAN+SOC single point with band energies (9 atoms, 4×4×4 k-mesh, bands at 12 k-points): 31 s on 4 vCPUs (AMD EPYC).", "Together these used 9.5 vCPU-minutes."]}}